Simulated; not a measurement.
{"formula": "Li2RhH4", "space_group": "I4/mmm", "property": "plasma frequency and Fermi velocity", "method": {"name": "r²SCAN", "program": "The DFT code and BoltzTraP2 26.3.1", "known_error": "In our tests on 28 metals, its plasma frequencies missed the measured ones by 13% in the median and were mostly too high, most of all in the magnets Fe and FeSn, at 1.7 and 2.6 times the measured."}, "notes": ["BoltzTraP2 interpolated the bands from 759 irreducible k-points. The sums over the Fermi surface are at 300 K, without spin–orbit coupling. The plasma frequency is Drude's, unscreened. All electrons are taken to have one mean free path λ, which isn't calculated. Correlations that make electrons heavier are left out."], "structure": {"cell": {"a": 3.437, "c": 9.903}, "sites": [["Li", "4e", 0, 0, 0.3606], ["Rh", "2a", 0, 0, 0], ["H", "4c", 0, 0.5, 0], ["H", "4e", 0, 0, 0.1681]], "relaxed_in": "r²SCAN", "starting_structure": "a calculated one from the Alexandria database"}, "values": {"plasma_frequency_eV": 4.83, "rms_fermi_velocity_1e5_m_per_s": 11.5, "resistivity_times_mean_free_path_1e-16_ohm_m2": 24.2, "lowest_plasma_frequency_eV": 0.34, "highest_plasma_frequency_eV": 5.91, "resistivity_times_mean_free_path_along_best_axis_1e-16_ohm_m2": 16.2, "resistivity_times_mean_free_path_along_worst_axis_1e-16_ohm_m2": null}, "ground_state": {"method": "r²SCAN", "program": "dft", "energy_above_hull_meV_per_atom": 0, "magnetic_order": "none"}, "notes_on_the_results": {"notes": ["The plasma frequency is 5.91 eV in the ab plane and 0.34 along c, with a root mean square of 4.83. On their own k-mesh, these sums have 0.056 states per eV and atom at the Fermi level.", "The resistivity times λ is 16.2 × 10⁻¹⁶ Ω m² in the ab plane and 4800 along c, with a harmonic mean of 24.2. A product of over 999 isn't given as a value, since it is only rough, and the k-mesh's noise can make it far too low."]}, "run_times": {"this_property": ["r²SCAN single point with band energies, 4 runs (7 atoms, 800 k-points): from 7 s (bands at 117 k-points) to 11 s (bands at 320 k-points) on 4 vCPUs (Intel Xeon), summing to 37 s.", "r²SCAN single point with band energies (7 atoms, 800 k-points, bands at 759 k-points): 8 s on 16 vCPUs (Intel Xeon).", "BoltzTraP2, band interpolation and Boltzmann transport, 3 runs (7 atoms, 2 bands): from 5 s (117 irreducible k-points) to 7 s (759 irreducible k-points) on 4 vCPUs (AMD EPYC), summing to 17 s.", "Together these used 5.7 vCPU-minutes."]}}